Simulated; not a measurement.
{"step": "Ir(MeCp)(chd)* → Ir(cyclo[CH2CHCHCHCHCH])(MeCp)* + H*", "covered_by": "NH*, 9 in the cell, or 5.6 a nm²", "abbreviations": {"MeCp": "methylcyclopentadienyl, C6H7", "chd": "1,3-cyclohexadiene, C6H8"}, "face": "Ir(111)", "about": "Part of a network of reactions for the thermal atomic layer deposition of Ir on itself. The slab was cut from the crystal at rev-vdW-DF2's lattice (a = 3.859 Å), and is 11.1 Å thick, with its lowest 67% of atoms held. In rev-vdW-DF2's tests of this slab with Cl, CO and an adatom, a finer k-mesh than the energies' moved an energy of adsorption by up to 0.02 eV (1.0%), a wider cell (where the site was the same) by 0.05 eV (2.3%), and more held layers by 0.06 eV (2.9%), where the percentages are of those energies' mean size.", "method": "Plane-wave PAW DFT in our DFT code. rev-vdW-DF2 made the structures and vibrations, from starts that learned potentials proposed, and r²SCAN+rVV10, optB88-vdW and RPBE are single points on those structures. optB88-vdW is close kin to rev-vdW-DF2, so their agreement shows little. RPBE has no dispersion, so it binds large fragments too weakly, to the slab and to each other. A star marks what is adsorbed. Energies are electronic, with no zero-point energy unless they say so. PET-MAD ran with D3 dispersion. The slab is Ir150, with its lowest 100 atoms held, in a cell of 1.61 nm² by 32.5 Å, with a dipole correction. Its k-mesh is 2×2 shifted for structures and 3×3 shifted for energies, which are extrapolated from a Gaussian smearing of 0.2 eV. Each energy had a search for lower electronic states. rev-vdW-DF2's also tested for a magnet, and the other methods have spin only where it found one. In a bond or a structure the slab's atoms are marked (s) and the layer's (l), and z is from the slab's highest atom under the layer alone. Atoms count as bonded within 1.22 times the sum of their covalent radii plus 0.1 Å, and hollows of different stacking aren't told apart. Wavenumbers are with the slab held still, so by the reduced mass the stretch of a bond to one of its atoms is too low, by up to about half where that atom is much the lighter. The layer is held still too, so the stretch of a heavy atom's bond to one of its light atoms can be several times too low. The layer's copies are spectators, and whatever the equation names is added to them. Every structure has that same count, which stay whole on the slab but are arranged anew, and its energy is taken against the layer alone, as its own search arranged it, which needn't be the lowest way. What is added can squeeze the spectators into the rest of a small cell, which can cost more than on a wide face at this coverage. Only a metal atom that is added, bare or in a complex, may bond to spectators, and not if one of its ligands is their like. Any other bond to one counts as another species, and so as another step. Whether such a layer would form, or last at a process's temperature, isn't tested here. Each reactant and product is at its lowest found, in a cell of its own with the whole layer. But Ir(MeCp)(chd)* was sought by landing the free molecule, so a lower form may lie behind a barrier. A path may pass through such a form, and the values still count from the given one.", "the_layer_alone_in_rev-vdW-DF2": {"copies_by_their_bonds": {"N to 3 Ir": 9}}, "search": "The learned potential PET-MAD began 18 scans and 40 guesses with the bonds half made, tried tops in 112 further arrangements of the spectators, and refined the lowest. DFT tried 3 of its lowest paths, and a lower one may exist. Moves between sites, of the spectators too, are taken to be faster than the step.", "known_errors": ["Against 15 barriers of small molecules on Ru, Rh, Ir and NiAl, derived from measurements (three are those of functionals that match molecular beams, one of them RPBE), the mean absolute error was 0.41 eV (46% of the mean size) in rev-vdW-DF2, 0.50 (55%) in r²SCAN+rVV10, 0.35 (39%) in optB88-vdW and 0.16 (18%) in RPBE. On average rev-vdW-DF2 put the 7 from the gas 0.56 eV (77%) too low, the 5 splittings on the surface 0.29 eV (31%) too low and the 3 recombinations 0.28 eV (22%) too high. In rev-vdW-DF2, 29 differences between them of over 0.2 eV (0.87 on average) were 58% off, and 86% had the right sign. So rev-vdW-DF2 missed our pass mark (0.2 eV and 25%, with differences under 50% off and 85% right in sign). RPBE met it. Trends between faces are barely tested. No measured case had a halogen, a precursor or a large ligand, or was on Mo or a silicide.", "In all 26 whole reactions that were checked against tabulated enthalpies (of metal halides, carbonyls and RuO₄), all four methods put the way from the gaseous precursor to the film too far uphill, by a mean 1.6 to 1.9 eV a molecule (47% to 57% of the mean size). Their spread doesn't show this error, and how it's shared among the steps is unknown.", "That check is of clean faces. Among spectators only two values were checked, water's binding among O on Ru and CO's barrier to burning among O on Rh (with 0.44 of a layer, against the measured 0.5), and the mean absolute error was 0.18 eV (20% of the mean size) in rev-vdW-DF2, 0.33 (37%) in r²SCAN+rVV10, 0.18 (21%) in optB88-vdW and 0.27 (30%) in RPBE. These are too few for a pass.", "A lower arrangement may exist. A fragment that is no step's reactant has seldom had such a start.", "Of 161 random states and tops on covered faces, a search twice as long from another seed found one lower by over 0.1 eV for 29 (18%), by 1.12 eV at most, and only a higher one for 25. It found one for 1 of the 2 that had none.", "In 14 random cases with no spin in the narrower cells, VASP's r²SCAN+rVV10 gave the saddles' heights over their two ends within 0.008 eV of this program's on average (1.0% of their mean size), and 0.04 eV at worst."], "outcome": "The top is a saddle that was converged on DFT's forces, with a negative curvature along its mode. DFT relaxations from its two sides gave the structures before and after it. Those could stop at 0.05 eV/Å, so either may be a shelf and no true minimum.", "top_above_the_reactants_eV": {"covered": {"rev-vdW-DF2": 1.21, "r²SCAN+rVV10": 1.11, "optB88-vdW": 1.37, "RPBE": 1.63, "range": "0.52 eV, 39% of their mean size (0.26 eV without RPBE)"}, "clean": {"rev-vdW-DF2": 0.49, "r²SCAN+rVV10": 0.63, "optB88-vdW": 0.49, "RPBE": 0.03}}, "top_above_the_free_molecule_eV": {"covered": {"rev-vdW-DF2": 0.23, "r²SCAN+rVV10": -0.1, "optB88-vdW": 0.17, "RPBE": 1.96, "range": "2.06 eV, 335% of their mean size (0.33 eV without RPBE)", "signs": "differ"}, "clean": {"rev-vdW-DF2": -0.69, "r²SCAN+rVV10": -0.94, "optB88-vdW": -0.78, "RPBE": 0.57}}, "rise_of_the_top_from_the_clean_face_eV": {"rev-vdW-DF2": 0.92, "r²SCAN+rVV10": 0.83, "optB88-vdW": 0.95, "RPBE": 1.4, "range": "0.57 eV, 56% of their mean size (0.12 eV without RPBE)", "signs": "agree"}, "rates": {"about": "By transition-state theory, at kT/h over the highest in free energy of the top and the two sides, with no tunnelling, diffusion or count of equivalent paths. Where two fragments meet, a constant is per site, and is to be multiplied by both coverages. The adsorbate's atoms vibrate harmonically on a rigid slab, with imaginary modes and those under 50 cm⁻¹ raised to that, which understates the entropy of what is loosely bound. They leave out the layer's own vibrations and the entropy of its arrangements. The products apart have no energy here, so no rise to them is counted.", "°C": [200, 300, 400], "forward": {"rev-vdW-DF2_zero_point_change_to_the_top_eV": -0.18, "rev-vdW-DF2_prefactor_over_the_top_at_300_°C_per_s": "1.5e+12", "log10_rate_constant_per_s": {"rev-vdW-DF2": [1.1, 3.1, 4.5], "r²SCAN+rVV10": [2.2, 4.0, 5.2], "optB88-vdW": [-0.7, 1.6, 3.3], "RPBE": [-3.3, -0.6, 1.4], "range": [5.5, 4.6, 3.8], "range_without_RPBE": [2.9, 2.4, 1.9]}}, "from_the_gas": {"about": "Of an ideal gas that is trapped at every collision, and then either leaves or takes this step, on 15 sites a nm². It assumes a free way to where the path begins, which may be a ready hole in the layer, so the real chance may be orders of magnitude lower.", "collisions_per_site_and_s_at_10_Pa": [4300.0, 3900.0, 3600.0], "log10_chance_per_collision_if_the_way_in_is_free": {"rev-vdW-DF2": [-7.0, -6.7, -6.4], "r²SCAN+rVV10": [-3.5, -3.8, -3.9], "optB88-vdW": [-6.4, -6.2, -6.0], "RPBE": [-25.5, -22.0, -19.4], "range": [22.0, 18.2, 15.5], "range_without_RPBE": [3.5, 2.9, 2.5]}}}, "in_rev-vdW-DF2": {"apart": {"Ir(MeCp)(chd)*": "it lies clear of the slab"}, "along_the_path": {"before": {"eV_against_the_top_on_the_structures_mesh": -0.99, "parting_C24–H25_Å": 1.1, "bonded": "it lies clear of the slab"}, "top": {"eV_against_the_top_on_the_structures_mesh": 0.0, "parting_C24–H25_Å": 1.58, "bonded": "C to 1 Ir; H to 1 Ir"}, "after": {"eV_against_the_top_on_the_structures_mesh": -0.26, "parting_C24–H25_Å": 2.27, "bonded": "C to 1 Ir; H to 3 Ir"}}, "at_the_top": {"bonds_to_the_slab_Å": {"C24–Ir(s)": [2.36], "H25–Ir(s)": [1.71]}, "own_bonds_Å": {"Ir1–C6": 2.27, "C2–C6": 1.5, "Ir1–C7": 2.26, "C6–C7": 1.43, "Ir1–C9": 2.23, "C7–C9": 1.44, "Ir1–C11": 2.23, "C9–C11": 1.43, "Ir1–C13": 2.23, "C6–C13": 1.44, "C11–C13": 1.45, "Ir1–C15": 2.12, "Ir1–C17": 2.12, "C15–C17": 1.44, "Ir1–C19": 2.15, "C17–C19": 1.45, "C19–C21": 1.52, "C21–C24": 1.52, "Ir1–C27": 2.17, "C15–C27": 1.45, "C24–C27": 1.53}, "bader_charge_e": -0.02, "bader_charges_e": {"Ir1": 0.49, "C2": 0.05, "C6": -0.06, "C7": -0.11, "C9": -0.11, "C11": -0.13, "C13": -0.14, "C15": -0.12, "C17": -0.11, "C19": -0.09, "C21": 0.05, "C24": -0.1, "C27": -0.09}, "work_function_eV": {"the_layer_alone": 3.59, "with_it": 3.19}, "wavenumbers_cm-1": "862i 30 34 55 65 67 90 124 153 159 176 184 274 305 321 337 352 373 411 446 479 535 550 568 572 599 618 644 800 810 818 826 832 843 856 870 875 888 898 915 935 963 988 1010 1013 1019 1026 1031 1041 1062 1075 1106 1173 1212 1213 1221 1242 1281 1328 1331 1360 1370 1374 1384 1391 1420 1437 1446 1463 1628 2884 2916 2935 2982 2992 3014 3017 3021 3059 3073 3078 3105 3122 3137", "to_the_nearest_spectators_Å": ["H10–H(l) 2.35", "C13–H(l) 2.45", "H26–N(l) 2.48"], "structure_Å": "Ir1 0.00 0.00 4.39; C2 2.07 -1.21 6.79; H3 2.93 -0.63 6.42; H4 2.45 -2.14 7.23; H5 1.59 -0.63 7.59; C6 1.11 -1.51 5.69; C7 -0.30 -1.72 5.82; H8 -0.87 -1.63 6.74; C9 -0.84 -2.06 4.53; H10 -1.88 -2.29 4.32; C11 0.23 -2.07 3.58; H12 0.15 -2.31 2.52; C13 1.44 -1.71 4.30; H14 2.44 -1.67 3.89; C15 0.64 2.01 4.47; H16 1.57 2.31 4.97; C17 -0.60 1.88 5.17; H18 -0.68 2.04 6.25; C19 -1.67 1.36 4.34; H20 -2.56 1.02 4.87; C21 -1.92 1.90 2.95; H22 -2.43 1.12 2.36; H23 -2.61 2.77 2.96; C24 -0.61 2.27 2.28; H25 -0.31 1.22 1.14; H26 -0.43 3.35 2.25; C27 0.54 1.63 3.07; H28 1.49 1.56 2.52; Ir(s) -0.74 2.34 -0.07; H(l) -2.10 -1.48 2.13; H(l) 1.94 -0.64 2.15; N(l) -0.77 5.52 1.09"}}, "notes": ["Ir(MeCp)(chd)* is bound differently on the clean face (C to 1 Ir), so the two faces' values are of unlike states.", "In RPBE the reactant lies above the free molecule at this structure, so barriers and rates from that state mean little there."], "run_times": ["a search for a fragment's layers with the learned potential PET-MAD (200 atoms): 5,851 s on 16 vCPUs (AMD EPYC).", "anneals by molecular dynamics, and relaxations with a learned potential, and not DFT (168 atoms): 184 s on one shared H100.", "relaxations with a learned potential, and not DFT (168 atoms): 2 s on one shared H100.", "rev-vdW-DF2 relaxation of a slab in our DFT code, 4 runs (168 atoms): 226 to 295 s each on 16 vCPUs (AMD EPYC).", "a run of our DFT code that needed more memory, 3 runs (168 to 196 atoms): 299 to 630 s each on 16 vCPUs (AMD EPYC, Intel Xeon).", "rev-vdW-DF2 single point on a slab in our DFT code, with a search for lower electronic states, 3 runs (168 to 196 atoms): 1,034 to 3,279 s each on 32 vCPUs (AMD EPYC, Intel Xeon).", "a search for a fragment's poses with the learned potential PET-MAD (178 atoms): 1,003 s on 16 vCPUs (AMD EPYC).", "a search for a step's saddles with the learned potential PET-MAD, 2 runs (178 to 196 atoms): 1,898 to 4,406 s each on 16 vCPUs (AMD EPYC, Intel Xeon).", "a search for a fragment's poses among spectators with the learned potential PET-MAD (196 atoms): 885 s on 16 vCPUs (Intel Xeon).", "rev-vdW-DF2 search for a saddle and its ends in our DFT code, with the learned potential PET-MAD choosing the steps (196 atoms): 6,222 s on 16 vCPUs (Intel Xeon).", "r²SCAN+rVV10 single point on a slab in our DFT code, with a search for lower electronic states, 2 runs (168 to 196 atoms): 865 to 1,754 s each on 16 vCPUs (AMD EPYC, Intel Xeon).", "optB88-vdW single point on a slab in our DFT code, with a search for lower electronic states, 2 runs (168 to 196 atoms): 313 to 400 s each on 16 vCPUs (AMD EPYC).", "RPBE single point on a slab in our DFT code, with a search for lower electronic states, 2 runs (168 to 196 atoms): 256 to 285 s each on 16 vCPUs (AMD EPYC).", "rev-vdW-DF2 single point on a slab in our DFT code, with a search for lower electronic states (168 atoms): 105 s on 16 vCPUs (AMD EPYC).", "rev-vdW-DF2 force constants of an adsorbate by finite differences in our DFT code, 5 runs (196 atoms): 3,087 to 4,145 s each on 16 vCPUs (Intel Xeon)."]}